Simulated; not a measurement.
{"formula": "Ru2ZrSi", "space_group": "Fm-3m", "property": "effective masses", "method": {"name": "r²SCAN without spin–orbit coupling or phonons, as the bare bands' conductivity masses, averaged over each edge's carriers at 300 K", "program": "The DFT code and BoltzTraP2 26.3.1", "known_error": "We have no test on the edges of a gap that may lie between d levels, whose masses depend strongly on the functional."}, "notes": ["The distance to the next band is the least at one k-point, among the states within 0.1 eV of the edge.", "Spin–orbit coupling splits a degenerate valence top, and in our tests on nine cubic crystals made the holes' density-of-states mass 1.8 times lighter.", "The remaining notes are on the crystal's structure and ground state.", "In an intermetallic compound, boride, carbide or silicide of a transition metal, the gap in r²SCAN can be too wide as well as too narrow."], "caution": "Some of these results are doubtful; see the notes after them.", "structure": {"cell": {"a": 6.176}, "sites": [["Ru", "8c", 0.25, 0.25, 0.25], ["Zr", "4a", 0, 0, 0], ["Si", "4b", 0.5, 0.5, 0.5]], "relaxed_in": "r²SCAN", "starting_structure": "a calculated one from the Materials Project"}, "values": {"electron_mass_mₑ": 0.71, "electron_density_of_states_mass_mₑ": 3.4, "effective_density_of_conduction_states_at_300_K_per_cm3": 1.6e+20, "conduction_bottom_at": "X", "distance_to_the_next_conduction_band_eV": 0.0, "hole_mass_mₑ": 0.17, "hole_density_of_states_mass_mₑ": 0.41, "effective_density_of_valence_states_at_300_K_per_cm3": 6.7e+18, "valence_top_at": "Γ", "distance_to_the_next_valence_band_eV": 0.0}, "ground_state": {"method": "r²SCAN", "program": "dft", "energy_above_hull_meV_per_atom": 0, "magnetic_order": "none"}, "notes_on_the_results": {"notes": ["Three bands meet at the valence top.", "The gap of these bands, 0.40 eV, is well under HSE06's with spin–orbit coupling, 0.90, but HSE06 can overstate the gaps of such compounds, so either may be the nearer."]}, "run_times": {"this_property": ["r²SCAN single point with band energies, 7 runs (4 atoms, 7×7×7 k-mesh): from 5 s (bands at 45 k-points) to 9 s (bands at 320 k-points) on 4 vCPUs (AMD EPYC), summing to 43 s.", "BoltzTraP2, band interpolation and Boltzmann transport (4 atoms, 5 bands, 546 irreducible k-points): 38 s on 4 vCPUs (AMD EPYC).", "Together these used 5.4 vCPU-minutes."]}}